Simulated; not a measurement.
{"material": "amorphous Hf₅₆La₃₇Si₇ oxide", "nominal_atomic_percent": {"Hf": 19.89, "La": 13.14, "O": 64.48, "Si": 2.49}, "how_its_cells_were_made": "The learned potential PET-MAD-S 1.6 cooled 6 melts of about 100 atoms (starting temperature 4300 to 4500 K) at 95 to 99 K/ps, with its pressure corrected to DFT's, to 45% of their starting temperature, and then to 300 K in a few ps. VASP, in r²SCAN+rVV10 without spin, then relaxed each glass's atoms and volume at 0 K. Springs kept the hot anions from pairing. So fast a quench leaves more disorder than a real glass has, and the composition may really crystallise or unmix.", "cell": "Number 6 of 6. One cell's values scatter about the glass's.", "atoms_in_the_cell": {"Hf": 20, "La": 12, "O": 64, "Si": 3}, "structure": {"method": "A learned potential's quench, last relaxed in r²SCAN+rVV10 by our DFT code.", "cubic_cell_side_angstrom": 11.093, "positions_angstrom": {"Hf": [[0.81, 4.31, 0.66], [9.93, 9.12, 2.31], [4.25, 6.47, 9.18], [4.32, 10.96, 10.88], [5.44, 9.83, 7.91], [10.27, 4.07, 6.76], [4.66, 5.05, 1.15], [1.6, 4.65, 3.74], [2.28, 9.66, 8.61], [9.93, 6.69, 4.37], [1.76, 4.22, 8.82], [4.09, 10.01, 4.73], [6.66, 8.24, 5.27], [9.06, 2.87, 3.55], [7.71, 2.05, 8.47], [10.84, 1.57, 8.93], [1.07, 9.47, 4.65], [6.33, 1.12, 5.76], [7.28, 10.74, 3.17], [0.61, 1.32, 4.18]], "La": [[0.98, 0.41, 0.78], [2.69, 8.25, 1.49], [8.59, 5.43, 1.37], [1.77, 6.94, 6.6], [2.81, 1.39, 6.82], [8.58, 10.18, 10.18], [6.3, 8.17, 1.0], [6.17, 4.44, 6.4], [10.88, 7.29, 10.13], [4.24, 2.11, 2.94], [9.34, 9.89, 6.52], [8.12, 6.87, 8.35]], "O": [[2.54, 0.3, 4.51], [4.05, 8.35, 8.55], [1.14, 0.22, 8.43], [7.55, 2.59, 6.49], [6.46, 0.85, 1.6], [6.03, 3.29, 8.56], [10.78, 2.17, 2.58], [2.79, 8.77, 3.81], [1.46, 7.87, 8.74], [3.38, 2.9, 8.5], [0.28, 5.37, 7.96], [1.72, 5.5, 10.5], [0.87, 2.86, 7.54], [6.25, 8.92, 3.42], [8.61, 5.11, 6.82], [5.67, 3.24, 1.15], [0.28, 5.35, 5.22], [4.63, 0.01, 6.39], [10.26, 5.11, 10.97], [7.54, 1.91, 10.5], [11.0, 8.16, 5.74], [5.33, 0.29, 3.92], [10.34, 2.64, 5.17], [4.89, 4.47, 3.31], [4.32, 6.77, 2.53], [0.55, 10.61, 2.93], [4.88, 8.68, 6.04], [0.24, 7.96, 3.33], [2.28, 9.45, 6.45], [10.25, 0.74, 10.63], [4.46, 9.57, 1.31], [2.46, 9.92, 10.7], [8.51, 7.51, 5.51], [4.91, 2.56, 5.62], [8.36, 7.45, 10.68], [6.43, 5.85, 1.02], [7.18, 10.3, 5.36], [8.18, 2.99, 1.69], [10.93, 9.14, 0.55], [6.01, 9.87, 10.05], [0.15, 5.15, 2.45], [3.19, 0.97, 1.22], [4.18, 6.9, 0.05], [0.96, 2.84, 10.33], [9.23, 0.53, 8.23], [3.07, 5.48, 7.9], [7.09, 8.7, 7.42], [8.95, 7.36, 2.68], [5.94, 6.1, 8.29], [7.65, 1.55, 4.06], [6.65, 0.47, 7.78], [9.67, 8.72, 8.6], [0.13, 11.09, 5.59], [1.99, 2.83, 4.37], [9.17, 10.21, 3.8], [3.02, 5.82, 4.63], [4.33, 4.45, 10.24], [2.59, 4.3, 1.89], [9.51, 3.09, 8.43], [5.69, 6.38, 4.9], [3.86, 10.95, 8.78], [8.14, 9.82, 1.45], [4.86, 1.73, 10.33], [8.88, 4.83, 3.85]], "Si": [[4.69, 3.04, 9.47], [4.5, 5.92, 3.9], [6.94, 2.23, 0.89]]}}, "density": {"method": "The volume that VASP's r²SCAN+rVV10 gave after the learned potential's quench.", "known_error": "It was 4% from the measured density (root mean square) in 45 oxide glasses and dense films.", "g_per_cm3": 7.72}, "thermal_conductivity": {"method": "Calculated by the harmonic theory of Allen and Feldman, in r²SCAN+rVV10 without spin, by our plane-wave PAW DFT code. That relaxed the cell's atoms again at its volume, to 0.003 eV/Å, and found its force constants by perturbation theory, at 500 eV and Γ. They were interpolated to 4×4×4 wavevectors, with the long-ranged forces of the Born charges. A mode's diffusivity sums its couplings to the others by the heat flux, and we gave that sum's delta function a Gaussian's standard deviation of 1 meV, which is four spacings of the lower half of the modes. The modes have Bose–Einstein statistics, and the structure is frozen at every temperature. Anharmonicity, the long free paths of sound waves, any electrons' heat and a film's interfaces are left out.", "known_error": "It usually reads low, and it failed its check on films. For about 55 bulk oxide glasses at room temperature, it gave a median 0.8 of the measured value, and 0.65 to 1.1 for eight in ten. About a quarter of those were measured as diffusivities, which we multiplied by our own heat capacities. For 19 oxide and nitride films the median was 0.8 too, but that range was 0.5 to 1.6, and it predicted the changes between one laboratory's films no better than assuming none. In–Zn and In–Ga–Zn oxides read 0.45 to 0.75, and no oxide of Hf or Zr could be checked. Other temperatures are nearly unchecked, and the cold values can be much lower still, as Si₃N₄'s was at 100 K.", "cautions": ["Some of these results are doubtful; see the notes after them."], "at_300_k_w_per_m_k": 0.738, "along_x_y_and_z_at_300_k_w_per_m_k": [0.693, 0.798, 0.722], "by_temperature_w_per_m_k": {"100 K": 0.395, "150 K": 0.528, "200 K": 0.624, "250 K": 0.691, "300 K": 0.738, "400 K": 0.795, "500 K": 0.826, "600 K": 0.844}, "notes_on_the_results": {"cautions": ["In this cell, some interpolated modes away from Γ are imaginary, and are left out."]}}, "dielectric_response": {"method": "Perturbation theory in r²SCAN+rVV10 by our DFT code, on a shifted 2×2×2 mesh, with the ions' part from the harmonic modes at Γ. One soft mode can dominate that part in a cell.", "known_error": "These weren't themselves checked against measurements. In 356 oxide cells both constants were a median 2% above those of a method in VASP, whose static constant erred by about 25% against measured oxides. That one was 1.6 to 1.8 times too high for five of nine films with much La or Zr, and only 0.4 to 0.6 of the four highest measured constants, those of Nb₂O₅, SrTa₂O₆, LaLuO₃ and a bismuth borate.", "electronic_dielectric_constant": 4.12, "static_dielectric_constant": 21.4, "mean_born_charges_e": {"Hf": 4.76, "La": 4.2, "O": -2.45, "Si": 3.66}}, "run_times": ["r²SCAN+rVV10 relaxation, perturbation theory with a field and Allen–Feldman sums in our DFT code (99 atoms): 750 s on 16 vCPUs (AMD EPYC)."]}